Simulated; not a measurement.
{"formula": "Zr8Co3Pd", "space_group": "C222", "property": "magnetic ground state among collinear orders", "method": {"name": "r²SCAN", "program": "dft", "known_error": "On metals of V to Ni other than oxides and halides in our tests, it told rightly whether a magnet has a net moment or is an antiferromagnet in 82 of 96, made strong magnets' net moments 14% too large on average, and gave moments to 13 of 22 that have no magnetic order. Its competing phases and elements may have used any of our builds. Put on one zero, their energies agreed within 0.13 meV per atom in nine of ten, but about one magnetic run in fifty ended in another state."}, "notes": ["The moments are spins alone, and a site's is that within a sphere whose radius is about 0.4 of its atom's shortest bond.", "A label such as Co1 counts that element's sites, in the structure's order.", "r²SCAN puts the magnetic metals Cr, Fe and Co too low in energy beside many of their compounds, so one that has been made can seem unstable, most of all where that element is among its competing phases.", "Plain r²SCAN's moments in the antiferromagnetic metals that we tested were about right where the measured ones are large, but 1 to 2 μB too high where those are about 2 μB or less. Plain r²SCAN also gives moments, small or large, to many metals that have no magnetic order."], "caution": "Some of these results are doubtful; see the notes after them.", "values": {"magnetic_order": "antiferromagnetic", "kind_of_order_is_decided_in_this_method": false, "net_moment_μB_per_formula_unit": 0.0, "site_moments_μB": {"Co1": [0.71, -0.71], "Co2": [0.72, -0.72], "Co3": [1.09, -1.09]}, "list_of_orders": [{"order": "spins opposed in all of the Co1–Co2 pairs at 2.77 Å, none of the Co2–Co3 pairs at 4.51 Å and all of the Co1–Co2 pairs at 4.56 Å", "energy_meV_per_magnetic_atom": 0}, {"order": "the ground state's order (spins opposed in all of the Co1–Co2 pairs at 2.77 Å, all of the Co2–Co3 pairs at 4.51 Å and none of the Co1–Co2 pairs at 4.56 Å)", "energy_meV_per_magnetic_atom": 2.5}, {"order": "spins opposed in all of the Co1–Co2 pairs at 2.77 Å, half of the Co2–Co3 pairs at 4.51 Å and all of the Co1–Co2 pairs at 4.56 Å", "energy_meV_per_magnetic_atom": 9.9}]}, "structure": {"cell": {"a": 5.519, "b": 9.029, "c": 9.131}, "sites": [["Zr", "4k", 0.25, 0.25, 0.5858], ["Zr", "4k", 0.25, 0.25, 0.9208], ["Zr", "8l", 0.2451, 0.4206, 0.2399], ["Co", "2a", 0, 0, 0], ["Co", "2b", 0, 0.5, 0], ["Co", "2c", 0.5, 0, 0.5], ["Pd", "2d", 0, 0, 0.5]], "relaxed_in": "r²SCAN", "starting_structure": "a calculated one, made by putting other elements into a structure from the Materials Project or the Crystallography Open Database and relaxing it with the learned potential PET-OMat"}, "ground_state": {"method": "r²SCAN", "program": "dft", "energy_above_hull_meV_per_atom": 53}, "notes_on_the_results": {"notes": ["By their coarse meshes of k-points, the list's energies can be several meV off.", "The magnetic order is undecided, since the lowest states are too close to rank with confidence. One of them has a net moment of 0.8 μB per formula unit, and the values are for another. Spins are opposed in all of the Co1–Co2 pairs at 2.76 Å. The spins form alternating (101) layers, 2.4 Å apart.", "This is the lowest state found from 16 collinear starts. The list's distances and energies, per Co, are from rougher runs with fewer k-points, on the structure relaxed from parallel spins. With the two compared states relaxed and with the full k-points, this state lies 2.0 meV per Co below the state that parallel spins led to. The order that is lowest in the list ends 2.0 meV per Co above this one. Some spins of a parallel start turned over by themselves, so there is no relaxed parallel state to compare with. The list leaves out further states, from +12.0 up."]}}